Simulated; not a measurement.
{"material": "amorphous Sc₂O₃", "defect": "C in place of O", "method": "These results are calculated by density functional theory, in the hybrid HSE06 unless a key names another functional. The film is modelled by 6 periodic cells, with no surface, which were chosen from 11 for a low energy and a wide gap. First the learned potential PET-MAD-S 1.6 quenched them from the melt at about 300 K/ps, with springs to keep hot anions from pairing. r²SCAN then aged each by keeping whichever of over 100 local disturbances lowered it, and r²SCAN+rVV10 relaxed it to zero stress. Plain r²SCAN then relaxed its atoms once more. Each site is a random O atom of a cell. The film only relaxes about the defect, and isn't melted or annealed with it, so an impurity that was there during growth may be bonded otherwise. Our plane-wave PAW DFT code relaxed each charge at fixed volume and spin, first in r²SCAN (500 eV) from distorted starts and from the neighbouring charges' structures, and then in HSE06 (450 eV) from the best of those, at Γ. Spin–orbit coupling and zero-point motion are left out. Charged cells have Kumagai and Oba's correction, and vertical levels that of Gake et al., both in our own code, with the film's dielectric constants from perturbation theory in r²SCAN, at Γ in one to three of its cells.", "known_error": "In our tests, mostly on vacancies, H and main-group guests in oxides and nitrides, a site's thermodynamic level in HSE06 moved by 0.05 eV in VASP at the same structures (root mean square), by 0.2 in a cell four times as large, and by 0.2 with 60% more starts, which moved a mean of six sites by 0.1. Most hardly moved, and a few by 1 eV or more. Those starts moved HSE06's vertical levels by 0.4 eV, and formation energies in both HSE06 and r²SCAN by 0.2, apart from two sites in Si₃N₄. Where we compared them, HSE06's gaps of such cells lay from about 1.5 eV under measured ones (SiO₂ and AlN) to about 1 over (Nb₂O₅), so whether a level near an edge is in a real film's gap isn't settled.", "check_against_measurements": "In HSE06, eleven vertical levels in amorphous oxides were 0.9 eV from measured absorption, photoemission and detrapping energies (root mean square), which misses our bar of 0.6, though an absorption also has the attraction that these leave out. The error in a change was 1.2 eV, against 2.1 for predicting none. HSE06's thermodynamic levels in two silicate glasses failed against redox potentials in melts: under 80% of pairs were in order, and changes were worse than predicting none. A melt compensates each charge and these cells don't, and the errors follow the defect's charge, by about 1 eV for each unit.", "definitions": "A level is the Fermi level at which two relaxed charges are equal in energy, whatever barrier lies between them. A vertical level keeps the atoms of its first charge, and has no attraction between electron and hole. Each method's edges are its own highest filled and lowest empty levels of the same cell with nothing added. They can be tail states, and they and the film's own traps can lie on the miscoordinated atoms that a fast quench leaves. U is the level at which a charge gains an electron less that at which it loses one. It is given only at sites where every carrier is on or beside the defect, so its mean needn't be the difference of the mean levels. A carrier counts as spread if under about half of it lies in a sphere of 15 atoms' volume. So small a cell can't hold a shallow, hydrogen-like state. A state with no unpaired electron is spin-restricted. Each method has its own state of each charge, which is the lowest that it found, except that one with a spread carrier has to be 0.7 eV lower to count, and one with a carrier trapped elsewhere 0.5 eV. Charges that weren't tried can be lower, as the film itself can trap further carriers. A bond is any contact within 0.45 Å of the covalent radii's sum that no third atom bridges at over 80°. Formation energies have the Fermi level at the method's own valence edge, and exchange atoms with graphite and O₂ molecules. They leave out what the glass itself gained, where undoing the defect shows a gain. An atom's spin or share is that in its Voronoi cell.", "charges_tried": ["+2", "+1", "0", "−1", "−2"], "site": "2 of 6", "place_angstrom": [0.9, 9.57, 5.97], "bonds_of_the_O_that_was_there_in_r2scan": "Sc at 1.92, Sc at 2.03, Sc at 2.04 Å", "the_host_cells_atoms_by_number_of_bonds_in_r2scan": {"O": {"3": 11, "4": 45, "5": 7}, "Sc": {"5": 8, "6": 30, "7": 4}}, "structure_before_relaxing_made_from_the_r2scan_host": {"lattice_angstrom": [[10.679, -0.24, -0.028], [-0.235, 10.701, 0.098], [-0.025, 0.101, 10.913]], "positions_angstrom": {"O1": [5.92, 8.95, 7.25], "O2": [6.5, 0.96, 1.56], "O3": [4.73, 3.15, 10.09], "O4": [3.81, 9.25, 5.46], "O5": [9.81, 4.94, 9.51], "O6": [1.84, 2.61, 9.66], "O7": [7.62, 6.35, 4.8], "O8": [2.94, 4.02, 7.15], "O9": [4.9, 6.62, 2.49], "O10": [10.43, 7.69, 9.77], "O11": [0.27, 3.4, 7.5], "O12": [9.78, 7.19, 1.46], "O13": [8.66, 9.43, 6.65], "O14": [5.4, 3.87, 2.18], "O15": [4.37, 1.11, 4.86], "O16": [0.79, 4.89, 5.34], "O17": [3.0, 8.47, 8.51], "O18": [10.64, 4.6, 1.45], "O19": [6.37, 9.04, 4.39], "O20": [2.04, 5.55, 9.33], "O21": [6.69, 1.15, 6.98], "O22": [1.56, 1.5, 5.84], "O23": [7.28, 8.79, 1.49], "O24": [6.85, 0.42, 9.81], "O25": [7.48, 5.99, 2.14], "O26": [5.34, 8.42, 10.46], "O27": [2.29, 5.14, 2.94], "O28": [6.1, 3.7, 5.0], "O29": [8.24, 4.05, 6.85], "O30": [1.29, 0.36, 8.32], "O31": [7.5, 6.68, 7.44], "O32": [1.8, 9.59, 10.68], "O33": [9.41, 0.89, 8.47], "O34": [2.54, 3.85, 0.85], "O35": [9.06, 3.63, 4.31], "O36": [9.48, 1.37, 5.72], "O37": [9.7, -0.19, 11.23], "O38": [3.92, 1.31, 7.78], "O39": [8.08, 3.59, 1.12], "O40": [8.03, 8.69, 9.21], "O41": [1.45, 1.08, 0.92], "O42": [2.27, 7.43, 3.95], "O43": [7.36, 2.96, 9.67], "O44": [1.53, 10.26, 3.21], "O45": [9.19, 9.48, 3.32], "O46": [4.82, 6.32, 5.17], "O47": [4.97, 6.29, 7.97], "O48": [2.33, 6.69, 6.5], "O49": [10.19, 6.74, 4.07], "O50": [10.32, 6.41, 6.93], "O51": [7.57, 6.5, 10.36], "O52": [10.01, 2.49, 10.49], "O53": [8.98, 1.26, 2.2], "O54": [6.88, 1.05, 4.25], "O55": [2.14, 6.92, 0.93], "O56": [3.67, 1.61, 2.14], "O57": [4.33, 9.41, 2.17], "O58": [0.57, 2.4, 3.29], "O59": [5.45, 3.69, 7.64], "O60": [4.99, 5.65, 10.79], "O61": [4.11, 0.42, 10.58], "O62": [3.42, 3.53, 4.47], "Sc63": [9.56, 3.13, 2.46], "Sc64": [4.39, 2.8, 6.05], "Sc65": [9.19, 6.71, 8.6], "Sc66": [9.34, 5.32, 5.41], "Sc67": [2.61, 10.26, 1.5], "Sc68": [2.02, 2.23, 7.72], "Sc69": [4.03, 4.77, 8.87], "Sc70": [5.4, 2.01, 3.08], "Sc71": [3.97, 7.75, 6.91], "Sc72": [6.36, 5.16, 6.64], "Sc73": [5.76, 1.93, 8.77], "Sc74": [3.26, 2.12, 0.15], "Sc75": [9.01, 8.55, 0.05], "Sc76": [5.55, 10.08, 0.5], "Sc77": [1.72, 7.7, 9.99], "Sc78": [8.94, 5.42, 0.62], "Sc79": [-0.39, 10.89, 6.84], "Sc80": [1.17, 5.24, 7.44], "Sc81": [2.37, 3.09, 2.8], "Sc82": [7.77, 2.39, 5.55], "Sc83": [7.61, 10.4, 8.22], "Sc84": [6.18, 7.11, 0.94], "Sc85": [0.82, 4.22, 10.56], "Sc86": [7.37, 8.13, 5.98], "Sc87": [0.87, 7.71, 5.48], "Sc88": [8.61, 7.55, 3.05], "Sc89": [3.53, 5.56, 1.33], "Sc90": [5.51, 10.53, 5.68], "Sc91": [6.29, 7.58, 8.94], "Sc92": [2.85, 10.33, 9.07], "Sc93": [9.14, 3.12, 8.57], "Sc94": [0.04, 0.42, 2.34], "Sc95": [6.23, 3.95, 0.29], "Sc96": [0.89, 6.57, 2.48], "Sc97": [4.29, 8.16, 3.73], "Sc98": [7.44, 10.43, 3.02], "Sc99": [6.1, 5.31, 3.58], "Sc100": [2.54, -0.04, 4.89], "Sc101": [2.83, 5.45, 4.86], "Sc102": [0.22, 2.91, 5.29], "Sc103": [8.21, 1.5, 0.21], "Sc104": [0.36, 1.0, 10.06], "C105": [0.9, 9.57, 5.97]}}, "gap_in_hse06_ev": 5.66, "gap_in_r2scan_ev": 4.41, "levels": [{"charges": "+2/+1", "above_valence_edge_in_hse06_ev": 3.17, "below_conduction_edge_in_hse06_ev": 2.5, "above_valence_edge_in_r2scan_ev": 2.39}, {"charges": "+1/0", "above_valence_edge_in_hse06_ev": 3.5, "below_conduction_edge_in_hse06_ev": 2.17, "above_valence_edge_in_r2scan_ev": 2.62}, {"charges": "0/−1", "above_valence_edge_in_hse06_ev": 3.44, "below_conduction_edge_in_hse06_ev": 2.22, "above_valence_edge_in_r2scan_ev": 2.71, "notes_on_hse06": ["Here neither charge is the lowest anywhere in the gap."]}, {"charges": "−1/−2", "above_valence_edge_in_hse06_ev": 3.46, "below_conduction_edge_in_hse06_ev": 2.2, "above_valence_edge_in_r2scan_ev": 2.69}, {"charges": "+1/−1", "above_valence_edge_in_hse06_ev": 3.47, "below_conduction_edge_in_hse06_ev": 2.2, "above_valence_edge_in_r2scan_ev": 2.67}, {"charges": "+1/−2", "above_valence_edge_in_hse06_ev": 3.47, "below_conduction_edge_in_hse06_ev": 2.2, "above_valence_edge_in_r2scan_ev": 2.67}], "vertical_levels": [{"from_charge": "+2", "to_charge": "+1", "above_valence_edge_in_hse06_ev": 4.2, "below_conduction_edge_in_hse06_ev": 1.47}, {"from_charge": "+1", "to_charge": "+2", "above_valence_edge_in_hse06_ev": 2.04, "below_conduction_edge_in_hse06_ev": 3.62}, {"from_charge": "+1", "to_charge": "0", "above_valence_edge_in_hse06_ev": 4.55, "below_conduction_edge_in_hse06_ev": 1.12}, {"from_charge": "0", "to_charge": "+1", "above_valence_edge_in_hse06_ev": 2.25, "below_conduction_edge_in_hse06_ev": 3.42}, {"from_charge": "−1", "to_charge": "0", "above_valence_edge_in_hse06_ev": 2.26, "below_conduction_edge_in_hse06_ev": 3.41}, {"from_charge": "−1", "to_charge": "−2", "above_valence_edge_in_hse06_ev": 5.05, "below_conduction_edge_in_hse06_ev": 0.61}, {"from_charge": "−2", "to_charge": "−1", "above_valence_edge_in_hse06_ev": 2.37, "below_conduction_edge_in_hse06_ev": 3.29}], "u_by_charge_in_hse06_ev": {"+1": 0.33, "0": -0.06, "−1": 0.02}, "states_in_hse06": [{"charge": "+2", "unpaired_electrons": 2, "carriers": "on or beside the defect", "lowest_of_the_charges_tried_at_fermi_levels": "below 3.17 eV", "formation_energy_in_r2scan_ev": 4.35, "correction_included_in_hse06_ev": 0.36, "bonds_of_the_added_C": "O at 1.28, Sc at 2.22, Sc at 2.35, Sc at 2.46 Å", "new_bonds_between_anions": ["O30–C105 at 1.28 Å"], "atoms_with_most_spin": [{"atom": "C105", "spin": 1.16}, {"atom": "O30", "spin": 0.31, "from_the_added_atom_angstrom": 1.3, "bonds": "C at 1.28, Sc at 2.22, Sc at 2.24, Sc at 2.79 Å"}, {"atom": "Sc87", "spin": 0.12, "from_the_added_atom_angstrom": 2.2, "bonds": "O at 2.04, O at 2.06, O at 2.06, O at 2.19, C at 2.22, O at 2.75 Å"}, {"atom": "Sc79", "spin": 0.1, "from_the_added_atom_angstrom": 2.4, "bonds": "O at 1.92, O at 1.96, O at 2.04, O at 2.22, O at 2.31, C at 2.35 Å"}], "other_minima": [{"uncorrected_energy_over_this_in_hse06_ev": 0.07, "unpaired_electrons": 2}, {"uncorrected_energy_over_this_in_hse06_ev": 0.16, "unpaired_electrons": 0}], "unpaired_electrons_tried_in_either_method": [0, 2], "starts": {"HSE06": 3, "r²SCAN": 16}, "largest_force_ev_per_angstrom": 0.013, "relaxed_positions_of_atoms_that_moved_over_0.15_angstrom": {"O6": [2.04, 1.64, 9.43], "O13": [8.54, 9.48, 6.53], "O17": [3.1, 8.5, 8.63], "O30": [1.37, -0.48, 7.68], "O32": [1.62, 9.73, 10.58], "O33": [9.59, 0.7, 8.37], "O34": [2.48, 3.78, 0.7], "O36": [9.45, 1.49, 5.61], "O38": [3.97, 1.24, 7.61], "O52": [10.14, 2.42, 10.39], "Sc79": [-0.64, 10.98, 6.69], "Sc85": [0.69, 4.31, 10.6], "Sc100": [2.68, 0.04, 4.88], "Sc104": [0.36, 0.77, 10.17], "C105": [1.2, 9.52, 6.71]}}, {"charge": "+1", "unpaired_electrons": 1, "carriers": "on or beside the defect", "lowest_of_the_charges_tried_at_fermi_levels": "above 3.17 eV and below 3.47 eV", "formation_energy_in_r2scan_ev": 6.74, "correction_included_in_hse06_ev": 0.09, "bonds_of_the_added_C": "O at 1.35, Sc at 2.14, Sc at 2.27, Sc at 2.33 Å", "new_bonds_between_anions": ["O30–C105 at 1.35 Å"], "atoms_with_most_spin": [{"atom": "C105", "spin": 0.59}, {"atom": "O30", "spin": 0.16, "from_the_added_atom_angstrom": 1.4, "bonds": "C at 1.35, Sc at 2.14, Sc at 2.16, Sc at 2.62 Å"}, {"atom": "Sc100", "spin": 0.11, "from_the_added_atom_angstrom": 2.3, "bonds": "O at 1.98, O at 2.07, O at 2.09, O at 2.10, C at 2.33 Å"}], "other_minima": [{"uncorrected_energy_over_this_in_hse06_ev": 1.01, "unpaired_electrons": 3}], "unpaired_electrons_tried_in_either_method": [1, 3], "starts": {"HSE06": 2, "r²SCAN": 22}, "largest_force_ev_per_angstrom": 0.013, "relaxed_positions_of_atoms_that_moved_over_0.15_angstrom": {"O6": [2.03, 1.68, 9.47], "O17": [3.11, 8.5, 8.72], "O30": [1.43, -0.35, 7.68], "O32": [1.58, 9.75, 10.59], "O33": [9.6, 0.68, 8.41], "O34": [2.47, 3.79, 0.72], "O38": [3.99, 1.24, 7.64], "O52": [10.13, 2.42, 10.41], "O61": [4.09, 0.31, 10.68], "Sc71": [3.84, 7.9, 6.99], "Sc79": [-0.58, 10.89, 6.7], "Sc85": [0.69, 4.29, 10.61], "Sc104": [0.35, 0.76, 10.16], "C105": [1.27, 9.56, 6.69]}}, {"charge": "0", "unpaired_electrons": 0, "carriers": "on or beside the defect", "formation_energy_in_r2scan_ev": 9.37, "bonds_of_the_added_C": "O at 1.51, Sc at 2.10, Sc at 2.20, Sc at 2.33 Å", "new_bonds_between_anions": ["O30–C105 at 1.52 Å"], "other_minima": [{"uncorrected_energy_over_this_in_hse06_ev": 0.11, "unpaired_electrons": 2}, {"uncorrected_energy_over_this_in_hse06_ev": 0.23, "unpaired_electrons": 0}], "unpaired_electrons_tried_in_either_method": [0, 2], "starts": {"HSE06": 3, "r²SCAN": 22}, "largest_force_ev_per_angstrom": 0.037, "relaxed_positions_of_atoms_that_moved_over_0.15_angstrom": {"O4": [3.93, 9.36, 5.42], "O6": [1.8, 2.32, 9.63], "O10": [10.29, 7.46, 9.96], "O13": [8.42, 9.41, 6.57], "O14": [5.62, 3.83, 2.2], "O15": [4.49, 1.23, 4.83], "O17": [3.17, 8.39, 8.72], "O22": [1.98, 1.89, 5.62], "O27": [2.23, 5.35, 2.84], "O30": [1.36, 0.17, 7.69], "O32": [1.42, 9.73, 10.28], "O33": [9.43, 0.72, 8.41], "O36": [9.56, 1.42, 5.55], "O41": [1.43, 0.87, 0.93], "O42": [2.24, 7.58, 4.04], "O46": [4.8, 6.56, 5.17], "O49": [10.21, 6.89, 4.19], "O55": [2.13, 7.4, 0.98], "O56": [3.66, 1.8, 2.18], "O61": [3.92, 0.22, 10.63], "O62": [3.59, 3.89, 4.39], "Sc64": [4.28, 2.9, 5.96], "Sc67": [2.42, 9.89, 1.35], "Sc79": [-0.73, 10.85, 6.76], "Sc81": [2.45, 3.28, 2.82], "Sc83": [7.49, 10.3, 8.29], "Sc86": [7.16, 8.05, 5.98], "Sc87": [0.87, 7.99, 5.73], "Sc89": [3.38, 5.76, 1.19], "Sc92": [2.84, 10.29, 8.9], "Sc96": [0.86, 6.82, 2.6], "Sc100": [2.67, 0.08, 4.86], "Sc101": [2.8, 5.7, 4.81], "Sc104": [0.34, 0.81, 10.05], "C105": [1.21, 9.82, 6.7]}}, {"charge": "−1", "unpaired_electrons": 1, "carriers": "on or beside the defect", "formation_energy_in_r2scan_ev": 12.08, "correction_included_in_hse06_ev": 0.09, "bonds_of_the_added_C": "Sc at 2.03, Sc at 2.09, Sc at 2.10 Å", "atoms_with_most_spin": [{"atom": "C105", "spin": 0.75}], "other_minima": [{"uncorrected_energy_over_this_in_hse06_ev": 0.08, "unpaired_electrons": 1}], "unpaired_electrons_tried_in_either_method": [1], "starts": {"HSE06": 2, "r²SCAN": 19}, "largest_force_ev_per_angstrom": 0.022, "relaxed_positions_of_atoms_that_moved_over_0.15_angstrom": {"O13": [8.47, 9.48, 6.65], "O22": [1.95, 1.84, 5.73], "O62": [3.6, 3.68, 4.38], "Sc79": [-0.55, 10.84, 6.93]}}, {"charge": "−2", "unpaired_electrons": 0, "lowest_of_the_charges_tried_at_fermi_levels": "above 3.47 eV", "formation_energy_in_r2scan_ev": 14.76, "correction_included_in_hse06_ev": 0.22, "bonds_of_the_added_C": "Sc at 2.07, Sc at 2.12, Sc at 2.16, Sc at 2.28, Sc at 2.85 Å", "unpaired_electrons_tried_in_either_method": [0], "starts": {"HSE06": 1, "r²SCAN": 8}, "largest_force_ev_per_angstrom": 0.025, "relaxed_positions_of_atoms_that_moved_over_0.15_angstrom": {"O1": [6.14, 9.1, 7.21], "O4": [4.14, 9.19, 5.24], "O13": [8.92, 9.33, 6.77], "O17": [3.21, 8.44, 8.81], "O19": [6.8, 9.04, 4.39], "O28": [6.11, 3.58, 4.88], "O30": [1.14, 0.51, 8.41], "O33": [9.21, 1.11, 8.86], "O36": [9.49, 1.31, 5.87], "O46": [4.8, 6.03, 5.01], "O47": [4.9, 6.39, 7.84], "O52": [10.05, 2.6, 10.71], "O62": [3.34, 3.4, 4.49], "Sc71": [3.48, 8.08, 6.89], "Sc72": [6.27, 5.28, 6.55], "Sc79": [-0.05, 10.69, 6.8], "Sc86": [7.56, 8.14, 6.04], "Sc90": [5.71, 10.48, 5.58], "Sc91": [6.18, 7.71, 8.81], "Sc92": [2.69, 10.31, 8.97], "Sc97": [4.12, 8.05, 3.59], "Sc100": [2.73, -0.1, 4.93], "Sc104": [0.34, 1.14, 10.15], "C105": [1.63, 9.36, 6.5]}}]}